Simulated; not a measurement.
{"formula": "CeO2", "space_group": "Fm-3m", "property": "a dopant's or impurity's charge states, levels and formation energy", "of": {"defect": "H on O's site"}, "series": ["Guests on O's site in CeO2 (Fm-3m)", "H on O's site in different crystals"], "results": {"r²SCAN": {"method": {"name": "r²SCAN supercell at one k-point, searched from several starting structures in PBEsol, corrected for its size, and set against HSE06's band edges, with the energies of the states that are stable or nearly so from a larger supercell of 117 atoms", "program": "VASP 6.6.1 for the supercells and the alignment of the band edges, and our DFT code for the host's permittivities, gap in HSE06 and competing phases, with our own scripts for the search, the relaxations and the size correction", "known_error": "As it's run here, 16 levels of single donors were 0.12 eV from measured ones on average, or 39% of their mean depth. It gave no value for 4 more, which may be the harder ones. The tests of the method as it's run here weren't blind: the calculation, and our rules for which values count, were refined after results on those cases had been seen, though nothing was fitted to them. With earlier builds and no larger supercell, a blind test missed our pass mark on 20 donors, whose depths were 0.15 eV from measured ones on average (75% of the mean depth). Formation energies were checked only for 8 interstitial 3d metals in Si, and were 0.43 eV (16%) from measured ones on average, and mostly too low.", "formation_energies": "They are VASP's, all lowered by 0.20 eV, which is our DFT code's difference from it on single points at a charge of +3, each with its own elements. That is because VASP's PAW files here are lighter."}, "values": {"host_band_gap_in_HSE06_eV": 3.63, "stable_charges": [3, 1], "further_charges_may_be_stable": true, "transition_levels": [{"charges": "+3/+1", "above_valence_band_eV": 2.37, "below_conduction_band_eV": 1.26}], "formation_energy_with_fermi_level_at_valence_band_top_eV": {"+3": -6.68, "+1": -1.94}, "formation_energy_with_fermi_level_in_mid_gap_eV": -1.24, "growth_for_these_energies": {"favours_the_defect": "most", "chemical_potentials_from_elements_at_0_K_eV": {"H": -0.71, "O": -3.28}, "in_equilibrium_with": ["H₂ gas at 1000 K and 1 bar", "solid Ce₁₁O₂₀ from the Materials Project"]}}, "bader_charges": {"method": "Bader's partition of r²SCAN's density in our DFT code, on VASP's structures and spins, in units of e. They are usually much smaller than formal charges.", "by_the_cell's_charge": {"+3": {"guest": 0.55, "atom_that_it_replaces": -1.2, "nearest_neighbours": [{"element": "O", "count": 1, "mean_charge": -1.22, "in_the_perfect_crystal": -1.2}]}, "+1": {"guest": -0.54, "atom_that_it_replaces": -1.2, "nearest_neighbours": [{"element": "Ce", "count": 4, "mean_charge": 2.38, "in_the_perfect_crystal": 2.41}, {"element": "O", "count": 6, "mean_charge": -1.21, "in_the_perfect_crystal": -1.2}]}}}, "second_code": {"method": "Our DFT code repeated the stable states in r²SCAN as single points on VASP's structures and spins, with its own PAW files and its own energies of the elements. It then searched each for a lower electronic state, with the spin free and the atoms held. The structures, the band edges, any change in a larger supercell and any hydrogen-like estimate are taken from the first calculation, so those aren't checked. For a localised carrier only the closed shell at its structure was repeated, since its energy is taken from that.", "formation_energy_from_the_elements_in_mid_gap": {"dft_eV": 1.33, "difference_as_percent": -13.2}, "search_by_charge": {"+3": "It found no state more than 0.05 eV lower.", "+1": "It found no state more than 0.05 eV lower."}}}, "HSE06": {"method": {"name": "HSE06 supercell at one k-point, with the atoms relaxed from where r²SCAN left them after a search in PBEsol, and corrected for its size, with r²SCAN's changes of energy in a larger supercell of 117 atoms", "program": "Our DFT code, after the semilocal runs in VASP 6.6.1, with our own scripts for the search, the relaxations and the size correction", "known_error": "As it's run here, 19 levels of single donors were 0.10 eV from measured ones on average, or 32% of their mean depth. It gave no value for 1 more, which may be the harder ones. The tests of the method as it's run here weren't blind: the calculation, and our rules for which values count, were refined after results on those cases had been seen, though nothing was fitted to them. With an earlier build of VASP, no larger supercell and the atoms held, a blind test missed our pass mark on 20 donors, whose depths were 0.13 eV from measured ones on average (59% of the mean depth)."}, "values": {"host_band_gap_eV": 3.63, "stable_charges": null, "transition_levels": [{"charges": "+3/+1", "above_valence_band_eV": null, "below_conduction_band_eV": null}, {"charges": "+1/0", "above_valence_band_eV": null, "below_conduction_band_eV": null}]}}, "DD-RSH-CAM": {"method": {"name": "DD-RSH-CAM supercell at one k-point, with the atoms relaxed from where r²SCAN left them after a search in PBEsol, and corrected for its size, with r²SCAN's changes of energy in a larger supercell of 117 atoms", "program": "Our DFT code, after the semilocal runs in VASP 6.6.1, with our own scripts for the search, the relaxations and the size correction", "known_error": "As it's run here, 20 levels of single donors were 0.15 eV from measured ones on average, or 50% of their mean depth, and mostly too deep. The tests of the method as it's run here weren't blind: the calculation, and our rules for which values count, were refined after results on those cases had been seen, though nothing was fitted to them. With an earlier build of VASP, no larger supercell and the atoms held, a blind test missed our pass mark on 17 donors, whose depths were 0.19 eV from measured ones on average (79% of the mean depth)."}, "values": {"host_band_gap_eV": 5.13, "stable_charges": null, "transition_levels": [{"charges": "+3/+1", "above_valence_band_eV": null, "below_conduction_band_eV": null}, {"charges": "+1/0", "above_valence_band_eV": null, "below_conduction_band_eV": null}]}}}, "formation_energy_from_the_elements_in_mid_gap": {"about": "The guest comes from its element at 0 K, and any atom that it replaces returns to its own, so no compound limits their chemical potentials. The Fermi level is in the middle of HSE06's gap, and each method has its own lowest charge there. The elements have r²SCAN's structures and magnetic orders in each method, but for weak moments and moves worth under 0.05 eV, and any change that r²SCAN found in a larger supercell is added in each. Unless it's noted otherwise, the r²SCAN and rev-vdW-DF2 values are VASP's, shifted by our DFT code's difference from it on single points in r²SCAN. The HSE06 value comes from the same code and supercells as its levels, with no dispersion forces. The rev-vdW-DF2 value comes from single points in VASP on r²SCAN's structures and spins, at each charge within 0.5 eV of the lowest in r²SCAN. HSE06's and rev-vdW-DF2's formation energies haven't been checked against measurements. The shift of VASP's values is 0.20 eV downwards.", "r²SCAN": {"program": "VASP, shifted towards our DFT code", "charge": 3, "energy_eV": 1.33}, "HSE06": {"program": "our DFT code", "charge": 3, "energy_eV": 0.38, "by_charge_with_fermi_level_at_valence_band_top_eV": {"+3": -5.06}}, "rev-vdW-DF2": {"program": "VASP, shifted towards our DFT code", "charge": 3, "energy_eV": 1.9}, "agreement": {"on_the_sign": "they agree", "spread_eV": 1.52, "spread_as_percent_of_the_mean_size": 126}}, "explaining_quantities": {"about": "These are for the first supercell, and the charges that came out stable, except those whose energy is only an estimate. Each functional relaxes from the last one's structure, and stops once it's predicted to gain under 8 meV more (16 in r²SCAN, after its first step), so distances may be a few hundredths of an Å off its own minimum, or still the last one's. One k-point can split bonds that should be equal, by as much as 6% for a soft centre in a narrow gap, and so a splitting of that size doesn't show a real distortion. A guest's move off its site may be false too. Orbitals are Kohn–Sham ones at the supercell's one k-point, which misses the band edges, and count from that functional's own valence-band top with no correction for the cell's charge, so they aren't transition levels. The nearest atoms needn't all be bonded.", "host_band_edges_on_r²SCAN's_structure_with_the_mean_potentials_aligned": {"r²SCAN": {"valence_band_top_eV": 0.0, "conduction_band_bottom_eV": 2.16}, "HSE06": {"valence_band_top_eV": -0.56, "conduction_band_bottom_eV": 3.07}}, "host_static_permittivity_in_r²SCAN_principal_values": [28.2, 28.2, 28.2], "r²SCAN": {"moments_and_shares": "within VASP's atomic spheres", "nearest_atoms_of_the_replaced_atom_Å": {"Ce": [2.35, 2.35, 2.35, 2.35], "O": [2.72, 2.72, 2.72, 2.72, 2.72, 2.72]}, "by_charge": {"+3": {"nearest_atoms_Å": {"O": [2.41, 2.42, 2.46, 2.52, 2.83, 3.13], "Ce": [2.51, 2.54, 2.64]}, "guest_off_its_site_Å": 1.96, "largest_move_of_a_host_atom_Å": 0.77, "the_cell's_moment_μB": 0, "highest_filled_orbital": {"eV": -0.2, "percent_on_the_guest": 0}, "lowest_empty_orbital": {"eV": 2.15, "percent_on_the_guest": 0}}, "+1": {"no_atom_moved_in_this_functional": true, "nearest_atoms_Å": {"Ce": [2.43, 2.43, 2.44, 2.44], "O": [2.61, 2.61, 2.61, 2.61, 2.63, 2.64]}, "guest_off_its_site_Å": 0.0, "largest_move_of_a_host_atom_Å": 0.11, "the_cell's_moment_μB": 0, "highest_filled_orbital": {"eV": 0.04, "percent_on_the_guest": 17}, "lowest_empty_orbital": {"eV": 2.19, "percent_on_the_guest": 0}}, "0": {"is_settled": false, "nearest_atoms_Å": {"Ce": [2.41, 2.41, 2.41, 2.49], "O": [2.58, 2.58, 2.59, 2.69, 2.69, 2.72]}, "guest_off_its_site_Å": 0.07, "largest_move_of_a_host_atom_Å": 0.1, "percent_of_the_trapped_carrier_on_the_guest": 0}}}, "HSE06": {"moments_and_shares": "Hirshfeld's and Voronoi's, in our DFT code", "nearest_atoms_of_the_replaced_atom_Å": {"Ce": [2.35, 2.35, 2.35, 2.35], "O": [2.72, 2.72, 2.72, 2.72, 2.72, 2.72]}, "by_charge": {"+3": {"is_settled": false, "nearest_atoms_Å": {"O": [2.41, 2.42, 2.48, 2.51, 2.82, 3.1], "Ce": [2.54, 2.56, 2.68]}, "guest_off_its_site_Å": 1.95, "largest_move_of_a_host_atom_Å": 0.81, "the_cell's_moment_μB": 0, "highest_filled_orbital": {"eV": -0.22, "percent_on_the_guest": 0}, "lowest_empty_orbital": {"eV": 3.68, "percent_on_the_guest": 0}}, "+1": {"is_settled": false, "nearest_atoms_Å": {"Ce": [2.43, 2.43, 2.43, 2.44], "O": [2.61, 2.61, 2.61, 2.61, 2.64, 2.64]}, "guest_off_its_site_Å": 0.0, "largest_move_of_a_host_atom_Å": 0.11, "the_cell's_moment_μB": 0, "highest_filled_orbital": {"eV": 0.17, "percent_on_the_guest": 36}, "lowest_empty_orbital": {"eV": 3.68, "percent_on_the_guest": 0}}, "0": {"is_settled": false, "nearest_atoms_Å": {"Ce": [2.41, 2.42, 2.42, 2.49], "O": [2.56, 2.57, 2.59, 2.73, 2.73, 2.75]}, "guest_off_its_site_Å": 0.08, "largest_move_of_a_host_atom_Å": 0.11, "the_cell's_moment_μB": 1, "moment_on_the_guest_μB": 0.0, "highest_filled_orbital": {"eV": 2.83, "percent_on_the_guest": 1}, "lowest_empty_orbital": {"eV": 3.7, "percent_on_the_guest": 0}}}}, "DD-RSH-CAM": {"moments_and_shares": "Hirshfeld's and Voronoi's, in our DFT code", "nearest_atoms_of_the_replaced_atom_Å": {"Ce": [2.35, 2.35, 2.35, 2.35], "O": [2.72, 2.72, 2.72, 2.72, 2.72, 2.72]}, "by_charge": {"+3": {"is_settled": false, "nearest_atoms_Å": {"O": [2.39, 2.42, 2.49, 2.5, 2.84, 3.09], "Ce": [2.54, 2.56, 2.71]}, "guest_off_its_site_Å": 1.93, "largest_move_of_a_host_atom_Å": 0.86, "the_cell's_moment_μB": 0, "highest_filled_orbital": {"eV": -0.24, "percent_on_the_guest": 0}, "lowest_empty_orbital": {"eV": 5.16, "percent_on_the_guest": 0}}, "+1": {"is_settled": false, "nearest_atoms_Å": {"Ce": [2.44, 2.44, 2.44, 2.44], "O": [2.61, 2.61, 2.61, 2.61, 2.64, 2.64]}, "guest_off_its_site_Å": 0.0, "largest_move_of_a_host_atom_Å": 0.11, "the_cell's_moment_μB": 0, "highest_filled_orbital": {"eV": 0.31, "percent_on_the_guest": 42}, "lowest_empty_orbital": {"eV": 5.16, "percent_on_the_guest": 0}}, "0": {"is_settled": false, "nearest_atoms_Å": {"Ce": [2.43, 2.43, 2.44, 2.46], "O": [2.58, 2.59, 2.6, 2.73, 2.73, 2.77]}, "guest_off_its_site_Å": 0.05, "largest_move_of_a_host_atom_Å": 0.11, "the_cell's_moment_μB": 1, "moment_on_the_guest_μB": 0.0, "highest_filled_orbital": {"eV": 1.87, "percent_on_the_guest": 1}, "lowest_empty_orbital": {"eV": 5.16, "percent_on_the_guest": 0}}}}}, "structure": {"host": {"relaxed_in": "r²SCAN", "relaxed_by": "our DFT code", "cell": {"a": 5.438}, "sites": [["Ce", "4a", 0, 0, 0], ["O", "8c", 0.25, 0.25, 0.25]], "starting_structure": "a measured one from the Crystallography Open Database"}, "defect_in_r²SCAN": {"supercell_vectors_Å": [[-2.719, 5.438, 8.156], [8.156, 5.438, 2.719], [-8.156, 5.438, -2.719]], "the_16_nearest_atoms_from_the_guest_by_charge_Å": {"+3": [["O", -0.63, 0.59, -0.43], ["O", 1.91, 0.89, -1.17], ["O", 1.64, 0.83, 1.58], ["O", -0.9, -1.97, -1.16], ["Ce", 0.68, 2.41, 0.18], ["O", -0.88, -1.75, 1.58], ["Ce", -2.42, -0.76, 0.19], ["Ce", 0.56, -0.57, -2.52], ["O", 1.83, -1.85, -1.12], ["O", 1.89, -1.92, 1.6], ["Ce", 0.59, -0.66, 3.02], ["Ce", 3.2, -0.53, 0.22], ["Ce", 0.5, -3.27, 0.2], ["O", -0.81, 3.46, -1.18], ["O", -3.47, 0.79, -1.17], ["O", -3.4, 0.76, 1.58]], "+1": [["Ce", 1.4, 1.41, -1.4], ["Ce", 1.4, -1.41, 1.4], ["Ce", -1.41, -1.41, -1.4], ["Ce", -1.4, 1.41, 1.41], ["O", 0.0, 0.0, -2.61], ["O", -2.61, 0.0, 0.0], ["O", 2.61, 0.0, 0.0], ["O", 0.0, 0.0, 2.61], ["O", 0.0, -2.63, 0.0], ["O", 0.0, 2.64, 0.0], ["O", 2.73, 0.02, -2.73], ["O", -0.01, -2.73, -2.72], ["O", 2.73, 2.73, -0.01], ["O", 0.01, -2.73, 2.73], ["O", -2.73, 2.73, 0.01], ["O", -2.73, -0.01, -2.73]], "0, not settled": [["Ce", -1.36, -1.45, -1.35], ["Ce", -1.36, 1.37, 1.45], ["Ce", 1.45, 1.36, -1.36], ["Ce", 1.44, -1.44, 1.44], ["O", 0.04, -0.04, -2.57], ["O", -2.58, -0.05, 0.05], ["O", 0.05, 2.59, 0.04], ["O", 0.01, -0.01, 2.69], ["O", 2.69, -0.01, 0.01], ["O", 0.01, -2.72, 0.01], ["O", -2.67, 2.69, 0.05], ["O", -2.68, -0.06, -2.68], ["O", 0.06, 2.69, -2.7], ["O", 0.03, -2.77, -2.7], ["O", 2.76, -0.03, -2.7], ["O", 2.77, 2.69, 0.04]]}}}, "notes": {"on all the methods": ["Charges from +3 to −1 were calculated, in a supercell of 60 atoms whose images lie 10.2 Å apart. There, at one mean-value k-point, away from Γ, VASP relaxed 43 defect structures with PBEsol, and then, with r²SCAN, the best at each charge that the defect held. A relaxation stops, often at its first step in the second functional, once it is predicted to gain under 4 meV more in the first or 8 meV in the second (16 after its first step), and that gain is counted. One that runs out of steps may have up to 50 meV left. The size correction (after Kumagai and Oba) uses a static permittivity of 28. Of the structures in PBEsol, 24 began from random distortions, at charges of +3 and +1, and two of these came to no usable end. Where PBEsol left other forms near the best there, the lowest few were relaxed in r²SCAN too. Last, two in PBEsol began from the best structure of a nearby charge. That stage found no clearly lower state that is counted. Since the first supercell's size can decide between close structures, one more of them, at a charge of +3, was relaxed in r²SCAN in a larger one too. No clearly lower state came of that.", "Much of the conduction-band bottom lies on Ce, whose 4f levels r²SCAN misplaces, so the defect's levels are less sure than usual. At a charge of −1 the extra electrons spread widely from each of the search's usual starting structures that settled in PBEsol, whose conduction band lies too low. A DX centre isn't ruled out.", "Only the nearest neighbours are listed, so longer bonds may be left out.", "Every value leaves out spin–orbit coupling, which in r²SCAN narrows the host's gap by 0.07 eV (3%).", "The host was relaxed with its symmetry kept. On a coarser k-mesh that both codes took, VASP's gap with the supercell's PAW files differs from our DFT code's in HSE06 by −0.149 eV (−4.1%), and in DD-RSH-CAM by −0.248 eV (−4.8%). The conduction-band bottom is set by our DFT code's gap, so depths below it from VASP's cells would change by as much against VASP's own.", "DD-RSH-CAM's share of exact exchange comes from the electronic permittivity in r²SCAN, and wasn't made self-consistent. Fitted to the screening in the random-phase approximation on r²SCAN's bands, its inverse range is 1.46 Å⁻¹.", "The search can still miss a lower structure. In 91 settled defects of a random sample, twelve further random starting structures at each charge that they held lowered the least energy at some Fermi level by over 0.1 eV in 11, in r²SCAN's first supercell. The median of those falls was 0.4 eV (17% of the gap), and the largest 1.9 eV. Counting unstable charges too, 27 of 424 states fell by over 0.1 eV. This record's values include no such further random structures.", "To scale any error here, 0.1 eV is 2.8% of this crystal's gap in HSE06. The tests and other runs of ours that the methods' notes cite mostly used earlier builds of the programs."], "on r²SCAN": ["Aligned by the mean electrostatic potential, HSE06's valence-band top lies 0.56 eV below r²SCAN's, and its conduction-band bottom 0.91 eV above r²SCAN's, whose gap is 2.16 eV with the supercell's settings. Unless it is said below, a deep level stays put while those edges move, so its depth changes by that edge's shift.", "With r²SCAN, VASP also relaxed the states that are stable or nearly so in a larger supercell, of 117 atoms whose images lie 12.8 Å apart, and corrected them likewise. That changed their energies by +0.02 eV at +3, 0.00 eV at +2, +0.01 eV at +1 and −0.01 eV at 0 with the electron trapped. The results include those changes, while the structures and the relaxation that follows a capture are the first cell's. Any other charge takes the change of the nearest one that was repeated without a trapped carrier. Counting from the valence-band top, the first cell alone gave (+3/+1) unsettled at 2.37 eV; (+1/0) at 3.28 eV. Not all of that is settled.", "The level (+3/+1) is where those two charges cross, but the charge +2 may be stable between them, since its electron might trap itself in so polar a crystal, and no distortion that would trap it was calculated. The charge of +1 may not be stable at all, since the state at a charge of +2 may lie lower. It isn't known whether the defect can turn negative.", "At a charge of +1, it has 4 Ce at 2.44 Å and 6 O at 2.61 to 2.64 Å, where O had 4 Ce at 2.35 Å and 6 O at 2.72 Å. At a charge of +3, it has 3 O at 0.96 to 2.52 Å and 2 Ce at 2.51 to 2.54 Å, where O had 4 Ce at 2.35 Å and 6 O at 2.72 Å (of which 2 Ce are now 3.15 to 4.39 Å away and 3 O are now 3.83 to 4.22 Å away), and lies 2.0 Å off the site, and one O atom has moved 0.8 Å towards the defect's site. At a charge of 0 the defect has the localised electron. 90% of its orbital is on one Ce. The Ce's 7 bonds to O, of 2.29 to 2.34 Å, lengthen by 0.06 Å, and its bond to H, of 2.43 Å, lengthens by 0.06 Å.", "The following capture's numbers are only for information, and aren't settled, since the energy of one of its two charges isn't. At a charge of 0 the defect can capture a hole from the valence-band top, which frees 3.26 eV. The atoms then move, by 0.8 amu^½ Å in mass-weighted distance, and give 0.50 eV to phonons, so the emission peaks at 2.77 eV. Of that relaxation, 0.22 eV is the correction for the cell's size, mostly for the ions' polarisation beyond it. The motion and its forces are only those within the cell. By the forces that set off that motion, the phonons' mean energy is 71 meV, and so the Huang–Rhys factor is 7.0. That makes the band 0.44 eV wide at half its height in the cold, and 0.47 eV at 300 K. The two states' parabolas cross 3.8 eV up, which is the classical barrier to capture without light. Any error in HSE06's gap passes into these energies.", "These further numbers aren't settled. By r²SCAN's own states, at +3, +2 and +1, without the trapped one, (+3/+2) lies 0.44 eV inside the conduction band.", "An electron traps itself beside it by 0.36 eV, and in the perfect crystal by 0.25 eV, so the defect hardly binds it, and the energy and levels at a charge of 0 aren't counted.", "These numbers aren't settled, and are only for information. With the Fermi level at the valence-band top, the formation energy came out at 1.32 eV at a charge of 0. A localised carrier's energy is from an orbital of the distorted cell without it, and moves with its band edge from r²SCAN to HSE06. Counted from the valence-band top, the runs put the level (+1/0) at 3.26 eV.", "H₂ and O₂ are taken as no richer than at 1000 K and 1 bar, and all else is at 0 K. With the Fermi level less than 2.23 eV above the valence-band top its energy is below zero, so it would form until it had pushed the Fermi level back.", "HSE06 often makes so wide a gap too narrow, by a few tenths of an eV or, in the widest, by over 2 eV, so levels may lie further from one edge or both than is given, and one just inside the true gap may be missed. The edges' error also passes into the formation energies of charged states, and of those with a shallow or localised carrier.", "The chemical potentials rest on energies at 0 K in r²SCAN, by our DFT code, of the elements, the host and any competing phases, each relaxed within its symmetry and searched for lower magnetic states in small cells. Those phases were picked from lists of known and predicted crystals by earlier calculations and learned potentials' estimates, so one may have been missed. Unmeasured cells that seem to be only the host with a little of the guest weren't counted.", "At a charge of +3 it has moved so far that it is really an interstitial beside a vacancy."], "on HSE06": ["Our DFT code then relaxed the perfect cell and four of the defect's structures in HSE06, on the same lattice. The perfect cell's atoms hardly moved. The valence-band top is the perfect cell's highest level, moved by HSE06's step from its k-point to the true top, and the gap of 3.6 eV is HSE06's by our DFT code.", "The study in r²SCAN has these doubts. An electron traps itself beside it by 0.36 eV, and in the perfect crystal by 0.25 eV, so the defect hardly binds it, and the energy and levels at a charge of 0 aren't counted. The hybrid started only from its structures, so a level beside a charge of 0 isn't settled here either.", "At each structure's end our DFT code searched for a lower electronic state, with the net spin free. The atoms were held in that search, so it can miss a state that is lower only once they have moved. For the states that count it found none more than 0.03 eV lower.", "With r²SCAN, VASP also relaxed the states that are stable or nearly so in a larger supercell, of 117 atoms whose images lie 12.8 Å apart, and corrected them likewise. That changed their energies by +0.02 eV at +3, 0.00 eV at +2, +0.01 eV at +1 and −0.01 eV at 0. HSE06 wasn't run in that cell, and its energies at those charges are given the same changes. Any other charge takes the change of the nearest one that was repeated without a trapped carrier. Where its own electron is spread and not trapped, that state takes the change of the one without it.", "As the Fermi level rises through the gap, the defect's charge seems to go from +3 to +1, then 0. (+3/+1) isn't settled: at a charge of +2, its electron might trap itself in so polar a crystal, and no distortion that would trap it was calculated. Whatever that state's energy, the charges +3 and +1 cross 2.72 eV above the valence-band top and 0.90 eV below the conduction-band bottom. The charge of +1 may not be stable at all, since the state at a charge of +2 may lie lower. (+1/0) isn't settled, and came out 3.06 eV above the valence-band top and 0.57 eV below the conduction-band bottom. No negative state was found to be stable in the gap (but no starting structure put a second electron into the first one's distortion).", "Counting from the valence-band top, the study from r²SCAN's energies, in the same gap, has (+3/+1) unsettled at 2.37 eV; (+1/0) at 3.26 eV. That study's energy at a charge of 0 isn't plain r²SCAN's, whose self-interaction tends to spread a carrier. The trapped electron's energy is taken from its orbital, as calculated in the same structure without that carrier. Not all of that study's levels are settled.", "At a charge of +1, it has 4 Ce at 2.43 Å and 6 O at 2.61 to 2.64 Å, where O had 4 Ce at 2.35 Å and 6 O at 2.72 Å. At a charge of 0, with one unpaired electron and 91% of the atoms' spin on one Ce, it has 4 Ce at 2.41 to 2.49 Å and 6 O at 2.56 to 2.75 Å, where O had 4 Ce at 2.35 Å and 6 O at 2.72 Å. At a charge of +3, it has 3 O at 0.97 to 2.51 Å and 1 Ce at 2.54 Å, where O had 4 Ce at 2.35 Å and 6 O at 2.72 Å (of which 3 Ce are now 2.56 to 4.41 Å away and 3 O are now 3.84 to 4.18 Å away), and lies 2.0 Å off the site, and one O atom has moved 0.8 Å towards the defect's site.", "The defect's own relaxation in HSE06 gained 0.04 eV at +3, 0.04 eV at +2, 0.01 eV at +1 and 0.05 eV at 0. With self-interaction taken out, the study in r²SCAN traps an electron 0.36 eV from the conduction-band bottom, at a charge of 0. Methods can differ by half an eV or more on such a carrier, even on one structure.", "The following capture's numbers are only for information, and aren't settled, since its level isn't. At a charge of 0 the defect can capture a hole from the valence-band top, which frees 3.06 eV. The atoms then move, by 1.2 amu^½ Å in mass-weighted distance, and give 0.80 eV to phonons, so the emission peaks at 2.26 eV. Of that relaxation, 0.24 eV is the correction for the cell's size, mostly for the ions' polarisation beyond it. The motion and its forces are only those within the cell. By the forces that set off that motion, the phonons' mean energy is 72 meV, and so the Huang–Rhys factor is 11. That makes the band 0.57 eV wide at half its height in the cold, and 0.60 eV at 300 K. The two states' parabolas cross 1.6 eV up, which is the classical barrier to capture without light. Any error in HSE06's gap passes into these energies.", "These further numbers aren't settled. By HSE06's own states, at +3, +2, +1 and 0, (+3/+2) lies 1.08 eV inside the conduction band.", "HSE06 often makes so wide a gap too narrow, by a few tenths of an eV or, in the widest, by over 2 eV, so levels may lie further from one edge or both than is given, and one just inside the true gap may be missed.", "At a charge of +3 it has moved so far that it is really an interstitial beside a vacancy."], "on DD-RSH-CAM": ["Our DFT code then relaxed the perfect cell and four of the defect's structures in DD-RSH-CAM, on the same lattice. The perfect cell's atoms hardly moved. The valence-band top is the perfect cell's highest level, moved by DD-RSH-CAM's step from its k-point to the true top, and the gap of 5.1 eV is DD-RSH-CAM's by our DFT code. DD-RSH-CAM's share of exact exchange falls from 100% at short range to 15% at long range, which is the inverse of the crystal's electronic permittivity, and is half way between at 0.3 Å. Where a band edge is made of f levels, DD-RSH-CAM's gap can be far too wide. In our tests of CeO₂ and ThO₂, whose f shells are empty, it is 5.0 and 7.3 eV, where HSE06 gives 3.6 and 6.1.", "The study in r²SCAN has these doubts. An electron traps itself beside it by 0.36 eV, and in the perfect crystal by 0.25 eV, so the defect hardly binds it, and the energy and levels at a charge of 0 aren't counted. The hybrid started only from its structures, so a level beside a charge of 0 isn't settled here either.", "At each structure's end our DFT code searched for a lower electronic state, with the net spin free. The atoms were held in that search, so it can miss a state that is lower only once they have moved. For the states that count it found none more than 0.03 eV lower.", "With r²SCAN, VASP also relaxed the states that are stable or nearly so in a larger supercell, of 117 atoms whose images lie 12.8 Å apart, and corrected them likewise. That changed their energies by +0.02 eV at +3, 0.00 eV at +2, +0.01 eV at +1 and −0.01 eV at 0. DD-RSH-CAM wasn't run in that cell, and its energies at those charges are given the same changes. Any other charge takes the change of the nearest one that was repeated without a trapped carrier. Where its own electron is spread and not trapped, that state takes the change of the one without it.", "As the Fermi level rises through the gap, the defect's charge seems to go from +3 to +1, then 0. (+3/+1) isn't settled: at a charge of +2, its electron might trap itself in so polar a crystal, and no distortion that would trap it was calculated. Whatever that state's energy, the charges +3 and +1 cross 3.15 eV above the valence-band top and 1.99 eV below the conduction-band bottom. The charge of +1 may not be stable at all, since the state at a charge of +2 may lie lower. (+1/0) isn't settled, and came out 3.50 eV above the valence-band top and 1.64 eV below the conduction-band bottom. No negative state was found to be stable in the gap (but no starting structure put a second electron into the first one's distortion).", "Counting from the valence-band top, the study from r²SCAN's energies, in HSE06's gap of 3.6 eV, has (+3/+1) unsettled at 2.37 eV; (+1/0) at 3.26 eV. That puts (+1/0) 0.36 eV below HSE06's conduction-band bottom. That study's energy at a charge of 0 isn't plain r²SCAN's, whose self-interaction tends to spread a carrier. The trapped electron's energy is taken from its orbital, as calculated in the same structure without that carrier. Not all of that study's levels are settled.", "At a charge of +1, it has 4 Ce at 2.44 Å and 6 O at 2.61 to 2.64 Å, where O had 4 Ce at 2.35 Å and 6 O at 2.72 Å. At a charge of 0, with one unpaired electron and 98% of the atoms' spin on one Ce, it has 4 Ce at 2.43 to 2.46 Å and 6 O at 2.58 to 2.77 Å, where O had 4 Ce at 2.35 Å and 6 O at 2.72 Å. At a charge of +3, it has 3 O at 0.96 to 2.50 Å and 1 Ce at 2.54 Å, where O had 4 Ce at 2.35 Å and 6 O at 2.72 Å (of which 3 Ce are now 2.56 to 4.40 Å away and 3 O are now 3.84 to 4.16 Å away), and lies 1.9 Å off the site, and one O atom has moved 0.9 Å towards the defect's site.", "The defect's own relaxation in DD-RSH-CAM gained 0.10 eV at +3, 0.08 eV at +2, 0.01 eV at +1 and 0.12 eV at 0. With self-interaction taken out, the study in r²SCAN traps an electron 0.36 eV from the conduction-band bottom, at a charge of 0. Methods can differ by half an eV or more on such a carrier, even on one structure.", "The following capture's numbers are only for information, and aren't settled, since its level isn't. At a charge of 0 the defect can capture a hole from the valence-band top, which frees 3.50 eV. The atoms then move, by 1.5 amu^½ Å in mass-weighted distance, and give 1.02 eV to phonons, so the emission peaks at 2.48 eV. Of that relaxation, 0.26 eV is the correction for the cell's size, mostly for the ions' polarisation beyond it. The motion and its forces are only those within the cell. By the forces that set off that motion, the phonons' mean energy is 72 meV, and so the Huang–Rhys factor is 14. That makes the band 0.64 eV wide at half its height in the cold, and 0.68 eV at 300 K. The two states' parabolas cross 1.5 eV up, which is the classical barrier to capture without light. Any error in DD-RSH-CAM's gap passes into these energies.", "These further numbers aren't settled. By DD-RSH-CAM's own states, at +3, +2, +1 and 0, (+3/+2) lies 0.10 eV inside the conduction band."]}, "run_times": ["HSE06 single point, with a search for lower states, in our DFT code, 2 runs (60 atoms): 273 to 368 s each on 8 vCPUs (AMD EPYC).", "HSE06 relaxation, with a search for lower states, in our DFT code, 5 runs (60 atoms): 388 to 3,550 s each on 8 vCPUs (Intel Xeon).", "HSE06 band edges of the host in our DFT code (3 atoms): 9 s on 16 vCPUs (AMD EPYC).", "DD-RSH-CAM single point, with a search for lower states, in our DFT code, 2 runs (60 atoms): 496 to 804 s each on 8 vCPUs (AMD EPYC, Intel Xeon).", "DD-RSH-CAM relaxation, with a search for lower states, in our DFT code, 5 runs (60 atoms): 564 to 6,823 s each on 8 vCPUs (AMD EPYC, Intel Xeon).", "DD-RSH-CAM band edges of the host in our DFT code (3 atoms): 10 s on 16 vCPUs (AMD EPYC).", "HSE06 single point of a reference in our DFT code, 2 runs (2 atoms): 5 to 10 s each on 8 vCPUs (AMD EPYC).", "r²SCAN single point, with a search for lower states, in our DFT code, 4 runs (60 atoms): 41 to 580 s each on 8 vCPUs (AMD EPYC, Intel Xeon).", "r²SCAN single point of a reference in our DFT code, 2 runs (2 atoms): 4 to 9 s each on 8 vCPUs (AMD EPYC)."]}